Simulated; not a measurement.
{"formula": "TaSe2", "space_group": "P6_3mc", "property": "electron–phonon coupling and superconductivity", "method": {"name": "An attempt at harmonic phonons and their coupling to the electrons by linear response in r²SCAN, without spin–orbit coupling", "program": "dft", "known_error": "In our tests, several metals that have been made had an imaginary phonon in PBEsol, and of the 48 that didn't, three had one in r²SCAN."}, "notes": ["The run wasn't on the structure given, but on the one to which it relaxes again in r²SCAN without dispersion forces or moments.", "The remaining notes are on the crystal's structure and ground state.", "The magnetic orders were compared without spin–orbit coupling, which is strong on Ta, and can change which is lowest."], "caution": "The crystal's structure or ground state is in some doubt; see the notes after the results.", "structure": {"cell": {"a": 3.455, "c": 25.884}, "sites": [["Ta", "2b", "1/3", "2/3", 0], ["Ta", "2b", "1/3", "2/3", 0.2492], ["Se", "2a", 0, 0, 0.0642], ["Se", "2a", 0, 0, 0.4356], ["Se", "2b", "1/3", "2/3", 0.685], ["Se", "2b", "1/3", "2/3", 0.8136]], "relaxed_in": "r²SCAN+rVV10", "starting_structure": "a calculated one from the Materials Project"}, "values": {"electron_phonon_coupling_lambda": null, "superconducting_temperature_K": null}, "ground_state": {"method": "r²SCAN+rVV10", "program": "dft", "energy_above_hull_meV_per_atom": 0, "magnetic_order": "ferromagnetic", "kind_of_order_is_decided_in_this_method": false}, "notes_on_the_results": {"notes": ["No value is given. The ground state has moments, which a run in PBEsol didn't keep, and this calculation is of the crystal without them.", "In r²SCAN it has an imaginary harmonic phonon, of 8.4i meV at q = (0.5, 0, 0) in the reciprocal axes of the cell that is given. The crystal may distort, or be held by its atoms' own motion, or the functional may be wrong. Over the two modes of that frequency, Ta has 66% of the atoms' mean square displacement and Se 34%. That displacement is 71% in the plane of a and b and 29% along c. Of the mean square motion between Ta and its nearest neighbours (Se), 4% is along the bonds and the rest across them. The run stops at the first phonon past about 2.5i meV, so any that it hadn't reached may be more strongly imaginary.", "The remaining notes are on the crystal's structure and ground state.", "The magnetic order is undecided, since the lowest states are too close to rank with confidence. DFT often gives a metal weak moments that the real one lacks, so this one's may not be real.", "Spin–orbit coupling takes the ground state's density of states at the Fermi level from 0.45 to 0.61 per eV per atom. So large a change may come from a sharp peak, and is then unreliable.", "Spin–orbit coupling takes the ground state's largest spin moment from 0.41 to 0.27 μB."]}, "run_times": {"this_property": ["r²SCAN single point (12 atoms, 49 k-points): 13 s on 4 vCPUs (AMD EPYC).", "r²SCAN relaxation, 2 runs (12 atoms): 18 s (242 k-points, 6 steps) and 23 s (392 k-points, 4 steps) on 16 vCPUs (AMD EPYC).", "r²SCAN DFPT electron–phonon coupling with its ground state, Boltzmann resistivity and Eliashberg equations, stopped early after an imaginary phonon (12 atoms, 128 k-points, 16-point q-mesh): 67 min on 60 vCPUs (Intel Xeon).", "Together these used 67 vCPU-hours."]}}